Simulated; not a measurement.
{"formula": "CaGaP", "space_group": "Pnma", "property": "plasma frequency and Fermi velocity", "method": {"name": "r²SCAN", "program": "The DFT code and BoltzTraP2 26.3.1", "known_error": "In our tests on 28 metals, its plasma frequencies missed the measured ones by 13% in the median and were mostly too high, most of all in the magnets Fe and FeSn, at 1.7 and 2.6 times the measured."}, "notes": ["BoltzTraP2 interpolated the bands from 2448 irreducible k-points. The sums over the Fermi surface are at 300 K, without spin–orbit coupling. The plasma frequency is Drude's, unscreened. All electrons are taken to have one mean free path λ, which isn't calculated. Correlations that make electrons heavier are left out."], "caution": "Some of these results are doubtful; see the notes after them.", "structure": {"cell": {"a": 7.019, "b": 4.401, "c": 8.442}, "sites": [["Ca", "4c", 0.1274, 0.25, 0.1648], ["Ga", "4c", 0.4892, 0.25, 0.9257], ["P", "4c", 0.1574, 0.25, 0.8235]], "relaxed_in": "r²SCAN", "starting_structure": "a calculated one from the Alexandria database"}, "values": {"plasma_frequency_eV": 1.0, "rms_fermi_velocity_1e5_m_per_s": 4.2, "resistivity_times_mean_free_path_1e-16_ohm_m2": 224, "lowest_plasma_frequency_eV": 0.76, "highest_plasma_frequency_eV": 1.36, "resistivity_times_mean_free_path_along_best_axis_1e-16_ohm_m2": 131, "resistivity_times_mean_free_path_along_worst_axis_1e-16_ohm_m2": 351}, "ground_state": {"method": "r²SCAN", "program": "dft", "energy_above_hull_meV_per_atom": 12, "magnetic_order": "none"}, "notes_on_the_results": {"notes": ["The plasma frequency is 1.36 eV along b, 0.76 along a and 0.76 along c, with a root mean square of 1.00. On their own k-mesh, these sums have 0.047 states per eV and atom at the Fermi level.", "The resistivity times λ is 131 × 10⁻¹⁶ Ω m² along b, 342 along a and 351 along c, with a harmonic mean of 224.", "In this method it has few carriers, whose number rests on a slight overlap of the bands, so these figures are only rough."]}, "run_times": {"this_property": ["r²SCAN single point with band energies, 10 runs (12 atoms, 200 k-points): from 11 s (bands at 60 k-points) to 38 s (bands at 1,224 k-points) on 16 vCPUs (AMD EPYC), summing to 3.7 min.", "BoltzTraP2, band interpolation and Boltzmann transport, 5 runs (12 atoms, 5 bands): from 2 s (60 irreducible k-points) to 36 s (2,448 irreducible k-points) on 4 vCPUs (AMD EPYC), summing to 49 s.", "Together these used 62 vCPU-minutes."]}}